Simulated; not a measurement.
{"formula": "Mn3Rh", "space_group": "Immm", "property": "relaxed structure and formation energy", "method": {"name": "r²SCAN", "program": "dft", "known_error": "On magnetic metals in our tests, it missed measured formation enthalpies by 0.08 eV per atom and volumes by 2% on average. Its competing phases and elements may have used any of our builds. Put on one zero, their energies agreed within 0.13 meV per atom in nine of ten, but about one magnetic run in fifty ended in another state."}, "notes": ["A learned potential took the relaxation's first steps, and DFT finished it. No distortion of lower symmetry was looked for, except any that an order of spins or orbitals brings, so the crystal may be unstable against one.", "The hull is built from a list of measured and predicted phases of these elements, in the same method. Most of those were relaxed by a learned potential and then loosely by DFT, which in a few left the potential's cell as it was.", "In our tests the cohesive energies of 22 transition metals missed by 0.4 eV per atom on average, and a compound carries its elements' errors in proportion.", "The states at the Fermi level are averaged over about 0.1 eV.", "A label such as Mn1 counts that element's sites, in the structure's order.", "The formation energy is relative to antiferromagnetic δ-Mn (lower in r²SCAN than its usual form) and fcc Rh.", "r²SCAN can give a metal moments that are too large, or that the real one lacks, and can choose the wrong order.", "r²SCAN's large moments on Mn made several metals' volumes over 5% too large in our tests."], "values": {"formation_energy_eV_per_atom": -0.315, "energy_above_hull_meV_per_atom": 17, "cohesive_energy_eV_per_atom": 4.1, "band_gap_eV": 0.0, "states_at_fermi_level_per_eV_per_atom": 0.54, "unenhanced_sommerfeld_coefficient_mJ_per_K2_per_mol_of_atoms": 1.28, "density_g_per_cm3": 7.92, "volume_Å3_per_atom": 14.02, "magnetic_order": "antiferromagnetic", "kind_of_order_is_decided_in_this_method": true, "net_moment_μB_per_formula_unit": 0.0, "dimensions_of_bonding": 3, "is_polar": false, "nearest_neighbours_Å": {"Mn–Mn": 2.64, "Mn–Rh": 2.68}, "neighbours": {"Mn1": "8 Mn (4 at 2.64 and 4 at 2.80 Å) and 4 Rh at 2.68 Å [cuboctahedron]", "Mn2": "8 Mn (2 at 2.64, 4 at 2.69 and 2 at 2.80 Å) and 4 Rh (2 at 2.71 and 2 at 2.73 Å) [cuboctahedron]", "Rh": "12 Mn (4 at 2.68, 4 at 2.71 and 4 at 2.73 Å) [cuboctahedron]"}, "shortest_distances_of_other_pairs_Å": {"Rh–Rh": 3.67}, "lowest_mixture_of_other_formulas": [{"formula": "Mn2Rh", "space_group": "Cmcm", "share_of_atoms": 0.75, "formation_energy_eV_per_atom": -0.39, "structure_is_from": "Alexandria"}, {"formula": "Mn", "share_of_atoms": 0.25}], "energy_above_that_mixture_meV_per_atom": -23}, "structure": {"cell": {"a": 3.668, "b": 3.921, "c": 7.801}, "sites": [["Mn", "2a", 0, 0, 0], ["Mn", "4j", 0.5, 0, 0.2442], ["Rh", "2c", 0.5, 0.5, 0]], "relaxed_in": "r²SCAN", "before_relaxation": {"source": "a calculated one from the Alexandria database", "space_group": "I4/mmm", "cell": {"a": 3.699, "c": 7.357}, "sites": [["Mn", "2a", 0, 0, 0], ["Mn", "4d", 0, 0.5, 0.25], ["Rh", "2b", 0, 0, 0.5]]}}, "notes_on_the_results": {"notes": ["The crystal's relaxation began in space group I4/mmm with 4 atoms in the primitive cell, and didn't keep that symmetry.", "The crystal lies 17 meV per atom above another structure of this formula, a measured one (COD 1523211) in space group Pm-3m. That structure has a formation energy of −0.331 eV per atom and 14.0 Å³ per atom, and is listed with 4 atoms in its primitive cell. On its own mesh of k-points, that structure's gap is zero in r²SCAN."]}, "run_times": {"relaxation_and_ground_state": ["The learned potential PET-OMat, first guess at the structure, which DFT may not use (4 atoms): 9 s on 4 vCPUs (AMD EPYC).", "r²SCAN single point, 16 runs (spin-polarised): from 8 s (4 atoms, 9×9×9 k-mesh, light settings) to 45 s (8 atoms, 720 k-points) on 4 vCPUs (Intel Xeon), summing to 4.3 min.", "r²SCAN single point, 6 runs (8 atoms, spin-polarised): from 10 s to 22 s (both of those: 500 k-points, light settings) on 16 vCPUs (Intel Xeon), summing to 92 s.", "r²SCAN relaxation, 4 runs (4 atoms, spin-polarised): from 20 s (600 k-points, 5 steps) to 39 s (800 k-points, 13 steps) on 4 vCPUs (Intel Xeon), summing to 1.9 min.", "r²SCAN relaxation, 9 runs (spin-polarised): from 15 s (8 atoms, 800 k-points, 6 steps) to 44 s (8 atoms, 320 k-points, 12 steps) on 16 vCPUs, summing to 3.4 min.", "r²SCAN single point with band energies (8 atoms, 800 k-points, bands at 304 k-points, spin-polarised): 17 s on 16 vCPUs (Intel Xeon).", "Together these used 1.8 vCPU-hours."]}}